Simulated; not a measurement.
{"series": "Ta(CH3)Cl2*, on the clean faces of conductors", "what_changes": "the face", "about": "These values are gathered from the members' own records, and the series may have further members that aren't given here. A pair of members is compared in the methods that have both. The methods disagree on it if two put it in opposite orders, each by more than any stated margin, and it's otherwise too close to tell if one is within that margin. Signs are counted likewise. A percentage is null where the mean size is within the margin. Agreement between methods doesn't show that they're right.", "quantities": [{"quantity": "the energy of Ta(solid) + CH4(g) + 2 HCl(g) → Ta(CH3)Cl2* + 1.5 H2(g), in eV", "methods_and_checks": ["Plane-wave PAW DFT. rev-vdW-DF2 made the structures and vibrations, from starts that learned potentials proposed, and r²SCAN+rVV10, optB88-vdW and RPBE are single points on those structures. optB88-vdW is close kin to rev-vdW-DF2, so their agreement shows little, and RPBE has no dispersion, so it binds large fragments too weakly. A star marks what is adsorbed. Each fragment is alone in its cell on a clean face, where a film that grows is crowded and rough. Energies are electronic, with no zero-point energy unless they say so. Against 9 binding energies of H, O and small molecules on Ru, Rh and Ir, derived from measurements, the mean absolute error was 0.33 eV (29% of the mean size) in rev-vdW-DF2, 0.49 (43%) in r²SCAN+rVV10, 0.33 (29%) in optB88-vdW and 0.29 (25%) in RPBE. In rev-vdW-DF2, all of them were too strong. RPBE's error is mostly that of NH₃ and two alkanes, which it binds too weakly or not at all. In rev-vdW-DF2, 7 differences between them of over 0.2 eV (0.61 on average) were 25% off, and 100% had the right sign. So rev-vdW-DF2 missed our pass mark (0.2 eV and 25%, with differences under 50% off and 85% right in sign). Trends between faces are barely tested. No measured case had a halogen, a precursor or a large ligand, or was on Mo or a compound. In all 26 whole reactions that were checked against tabulated enthalpies (of metal halides, carbonyls and RuO₄), all four methods put the way from the gaseous precursor to the film too far uphill, by a mean 1.6 to 1.9 eV a molecule (47% to 57% of the mean size). Their spread doesn't show this error, and how it's shared among the steps is unknown."], "members": [{"member": "Al₃Ta(110)", "rev-vdW-DF2": -2.08, "r²SCAN+rVV10": -2.23, "optB88-vdW": -2.25, "RPBE": -1.13}, {"member": "TaSi₂(10-12)", "note": "It moves distant atoms of the slab by up to 0.91 Å, so its energy may include a change of the face itself.", "rev-vdW-DF2": -2.54, "r²SCAN+rVV10": -2.9, "optB88-vdW": -2.64, "RPBE": -1.49}, {"member": "ε-TaN(10-11)", "rev-vdW-DF2": -3.71, "r²SCAN+rVV10": -4.08, "optB88-vdW": -3.95, "RPBE": -2.52}], "agreement": {"margin": 0.05, "all methods but RPBE": {"on_each_member's_sign": {"agree": 3, "disagree": 0}, "on_each_pair's_order": {"agree": 3, "disagree": 0}}, "all methods": {"on_each_member's_sign": {"agree": 3, "disagree": 0}, "on_each_pair's_order": {"agree": 3, "disagree": 0}}, "r²SCAN+rVV10 against rev-vdW-DF2": {"on_each_member's_sign": {"agree": 3, "disagree": 0}, "on_each_pair's_order": {"agree": 3, "disagree": 0}, "mean_difference": -0.293, "mean_absolute_difference_as_percent_of_the_mean_size": 10.6, "mean_absolute_difference_in_changes_between_members_as_percent_of_their_mean_size": 13.5}, "optB88-vdW against rev-vdW-DF2": {"on_each_member's_sign": {"agree": 3, "disagree": 0}, "on_each_pair's_order": {"agree": 3, "disagree": 0}, "mean_difference": -0.17, "mean_absolute_difference_as_percent_of_the_mean_size": 6.1, "mean_absolute_difference_in_changes_between_members_as_percent_of_their_mean_size": 8.6}, "RPBE against rev-vdW-DF2": {"on_each_member's_sign": {"agree": 3, "disagree": 0}, "on_each_pair's_order": {"agree": 3, "disagree": 0}, "mean_difference": 1.06, "mean_absolute_difference_as_percent_of_the_mean_size": 38.3, "mean_absolute_difference_in_changes_between_members_as_percent_of_their_mean_size": 14.7}}}]}